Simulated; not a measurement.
{"formula": "Ca2ScWO6", "space_group": "P2_1/c", "property": "Bader charges", "method": {"name": "r²SCAN+U (U = 3 eV on W), with Bader's analysis of the density", "program": "our DFT code", "known_error": "In our tests on over 100 crystals, our DFT code's and VASP's mean charges of an element differed by 0.01 e in the median, and by about 0.3 e at most, in perchlorates, where our DFT code's match a calculation with all the electrons."}, "notes": ["A Bader charge is not an oxidation state: in a salt it's usually smaller, and in an alloy it also counts how the atoms share the space.", "Our own script averages the atoms' charges, and gives any maximum of the density on a bond between two like atoms of a non-metal or metalloid to those atoms.", "The values leave out spin–orbit coupling.", "The remaining notes are on the crystal's structure and ground state.", "The gap in r²SCAN+U may be too narrow, but a U on Mo or W can also open a gap in a crystal that is really a metal.", "The magnetic orders were compared without spin–orbit coupling, which is strong on W, and can change which is lowest.", "r²SCAN+U can choose the wrong magnetic order, or give one to a crystal that really has none.", "A U can give moments to a compound with one d electron that really has none, as it does the metal SrVO₃, and VO₂, whose ions really pair."], "caution": "The crystal's structure or ground state is in some doubt; see the notes after the results.", "values": {"mean_charges_e": {"Ca": 1.6, "Sc": 2.09, "W": 2.86, "O": -1.36}, "mean_basin_volumes_Å3": {"Ca": 11.6, "Sc": 8.2, "W": 9.5, "O": 13.4}}, "structure": {"cell": {"a": 5.461, "b": 5.633, "c": 9.631, "beta": 125.2}, "sites": [["Ca", "4e", 0.2435, 0.0533, 0.752], ["Sc", "2a", 0, 0, 0], ["W", "2d", 0.5, 0, 0.5], ["O", "4e", 0.1674, 0.1874, 0.4554], ["O", "4e", 0.2552, 0.7044, 0.4486], ["O", "4e", 0.3504, 0.0324, 0.2556]], "relaxed_in": "r²SCAN+U (U = 3 eV on W)", "starting_structure": "a calculated one from the Alexandria database"}, "ground_state": {"method": "r²SCAN+U", "program": "our DFT code", "energy_above_hull_meV_per_atom": 18, "magnetic_order": "ferromagnetic", "kind_of_order_is_decided_in_this_method": false}, "notes_on_the_results": {"notes": ["The remaining notes are on the crystal's structure and ground state.", "The lowest calculated mixture of competing phases rests on the fitted energy of W, with which that metal's compounds are usually off by 0.1 eV for each of its atoms, and seldom by over 0.3. Alloys and other metal-rich compounds of W are left out in r²SCAN+U, and one of them might lower the mixture.", "The magnetic order is undecided, since the lowest states are too close to rank with confidence.", "The gap depends on the order: in r²SCAN+U and on the same k-points, another state, with opposed spins and no net moment, has a gap that is 0.32 eV wider."]}, "run_times": {"this_property": ["Our DFT code, r²SCAN+U single point with Bader charges (20 atoms, 160 k-points, spin-polarised): 42 s on 16 vCPUs (AMD EPYC)."]}}